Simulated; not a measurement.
{"formula": "Cu3SbSe3", "space_group": "Pnma", "property": "the gap in a hybrid whose share of exact exchange follows the crystal's screening", "method": {"name": "a dielectric-dependent hybrid, starting from the crystal as relaxed in r²SCAN", "program": "dft", "run_in": "DD-r²SCANH with spin–orbit coupling", "in_general": "DD-r²SCANH is r²SCAN with a share 1/ε∞ of exact exchange at every range. Elements beyond Ni bring spin–orbit coupling, except beside some lanthanides. Zero-point motion, narrowing wide gaps by up to 1 eV, is omitted. Allowing for both, over 39 solids (Riemelmoser et al., 2026, Nat. Commun. 17, 8323) its mean error was 0.1 eV for gaps under 4.5 eV and 0.4 above. HSE06 rivals it only below 2 eV. The DFT code gives the permittivity and the levels, and our own scripts find the band edges among them.", "caveats": ["This hybrid has no fitted number, but its authors chose r²SCAN as its base by agreement with measured band gaps, and this crystal may have been among those compared."]}, "notes": ["The DFT code calculated the crystal as relaxed in r²SCAN, with no atom moved, in the dielectric-dependent hybrid DD-r²SCANH, which here is r²SCAN with 8.3% exact exchange at every range."], "structure": {"cell": {"a": 8.017, "b": 10.604, "c": 6.829}, "sites": [["Cu", "4c", 0.209, 0.25, 0.0532], ["Cu", "8d", 0.1034, 0.0508, 0.2269], ["Sb", "4c", 0.2472, 0.25, 0.6165], ["Se", "4c", 0.0089, 0.25, 0.3555], ["Se", "8d", 0.1576, 0.0598, 0.8449]], "relaxed_in": "r²SCAN", "starting_structure": "a measured one from the Crystallography Open Database"}, "values": {"band_gap_by_DD-r²SCANH_in_eV": 1.13, "excess_of_the_least_direct_gap_over_the_band_gap_by_DD-r²SCANH_in_eV": 0.19, "electronic_permittivity_by_r²SCAN": 12.1}, "notes_on_the_results": {"notes": ["That share is the inverse of the electronic permittivity, which by perturbation theory in r²SCAN is 12.1, the mean of the principal values 10.6, 12.7 and 13.0.", "Band gap in DD-r²SCANH, with spin–orbit coupling: 1.13 eV, indirect, from Γ to a point near k = (0, 0.5, 0.46). The least direct gap is 1.32 eV, at a point near k = (0.16, 0, 0). Without the coupling the band gap is 1.17 eV. The change that the coupling makes was found on a coarser k-mesh. Here k is in the reciprocal axes of the conventional cell."]}, "run_times": {"this_calculation": ["r²SCAN DFPT permittivity and Born charges with their ground state (28 atoms, 54 k-points, further k-points of its own for the field's response): 4.5 min on 16 vCPUs (AMD EPYC).", "r²SCAN-based global hybrid single point, 2 runs (28 atoms, 36 k-points): 2.9 to 3.7 min each on 32 vCPUs (AMD EPYC).", "r²SCAN-based global hybrid single point, 2 runs (28 atoms, 8 k-points): 2.7 to 3.8 min each on 16 vCPUs (Intel Xeon).", "r²SCAN-based global hybrid single point with band energies (28 atoms, 36 k-points, bands at 8 k-points): 8.7 min on 32 vCPUs (AMD EPYC).", "r²SCAN-based global hybrid single point with band energies (28 atoms, 8 k-points, bands at 7 k-points): 4.8 min on 16 vCPUs (AMD EPYC).", "r²SCAN+SOC single point with band energies (28 atoms, 24 k-points, with a search for the band edges over many further k-points): 1.7 min on 16 vCPUs (AMD EPYC).", "r²SCAN-based global hybrid+SOC single point with band energies (28 atoms, 8 k-points, bands at 3 k-points): 16 min on 32 vCPUs (AMD EPYC).", "Together these used 22 vCPU-hours."]}}